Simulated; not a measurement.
{"formula": "Sr4IrGe", "space_group": "C2/c", "property": "relaxed structure and formation energy", "method": {"name": "r²SCAN", "program": "dft", "known_error": "On alloys and other crystals with few anions or none in our tests, it missed measured formation enthalpies by 0.05 eV per atom and volumes by 1.5% on average. Its competing phases and elements may have used any of our builds. Put on one zero, their energies agreed within 0.13 meV per atom in nine of ten, but about one magnetic run in fifty ended in another state."}, "notes": ["In our tests the cohesive energies of 22 transition metals missed by 0.4 eV per atom on average, and a compound carries its elements' errors in proportion.", "The states at the Fermi level are averaged over about 0.1 eV.", "A label such as Sr1 counts that element's sites, in the structure's order.", "The formation energy is relative to fcc Sr (ferromagnetic in r²SCAN, unlike the real metal; the moments lower that metal by about 8 meV per Sr atom), fcc Ir and diamond Ge.", "Our list of phases has no other structure of this formula, so none was compared."], "values": {"formation_energy_eV_per_atom": -0.374, "energy_above_hull_meV_per_atom": 84, "cohesive_energy_eV_per_atom": 3.4, "band_gap_eV": 0.0, "states_at_fermi_level_per_eV_per_atom": 0.29, "unenhanced_sommerfeld_coefficient_mJ_per_K2_per_mol_of_atoms": 0.68, "density_g_per_cm3": 5.07, "volume_Å3_per_atom": 33.61, "magnetic_order": "antiferromagnetic", "kind_of_order_is_decided_in_this_method": false, "net_moment_μB_per_formula_unit": 0.0, "dimensions_of_bonding": 3, "is_polar": false, "nearest_neighbours_Å": {"Sr–Ir": 3.07, "Sr–Ge": 3.28}, "neighbours": {"Sr1": "2 Ir at 3.14 and 3.17 Å, 2 Ge at 3.29 and 3.34 Å and 8 Sr at 3.59 to 4.09 Å", "Sr2": "2 Ir at 3.07 and 3.08 Å, 2 Ge at 3.28 and 3.38 Å and 9 Sr at 3.59 to 4.18 Å", "Ir": "8 Sr at 3.07 to 3.17 Å and 2 Ir at 3.42 Å", "Ge": "8 Sr at 3.28 to 3.38 Å"}, "lowest_mixture_of_other_formulas": [{"formula": "Sr2Ge", "space_group": "Pnma", "share_of_atoms": 0.5, "formation_energy_eV_per_atom": -0.649, "structure_is_from": "the Materials Project"}, {"formula": "SrIr", "space_group": "P6_3/mmc", "share_of_atoms": 0.267, "formation_energy_eV_per_atom": -0.361, "structure_is_by_analogy": true}, {"formula": "Sr6Ir", "space_group": "Pnma", "share_of_atoms": 0.233, "formation_energy_eV_per_atom": null, "structure_is_from": "Alexandria"}], "energy_above_that_mixture_meV_per_atom": 84}, "structure": {"cell": {"a": 9.747, "b": 14.244, "c": 6.842, "beta": 121.89}, "sites": [["Sr", "8f", 0.1203, 0.1724, 0.0835], ["Sr", "8f", 0.2076, 0.4414, 0.2799], ["Ir", "4e", 0, 0.0013, 0.25], ["Ge", "4e", 0, 0.6366, 0.25]], "relaxed_in": "r²SCAN", "before_relaxation": {"source": "a guess, made by putting other elements into a known structure and scaling its cell", "space_group": "C2/c", "cell": {"a": 9.53, "b": 14.608, "c": 6.395, "beta": 113.45}, "sites": [["Sr", "8f", 0.1139, 0.1667, 0.0644], ["Sr", "8f", 0.2155, 0.4346, 0.3349], ["Ir", "4e", 0, 0.0016, 0.25], ["Ge", "4e", 0, 0.6349, 0.25]]}}, "notes_on_the_results": {"notes": ["DFT reaches this structure both by itself and after a learned potential has taken the relaxation's first steps. No distortion of lower symmetry was looked for, except any that an order of spins or orbitals brings, so the crystal may be unstable against one.", "The hull is built from a list of measured and predicted phases of these elements, in the same method. Most of those were relaxed by a learned potential and then loosely by DFT, which in a few left the potential's cell as it was. Unlike the crystal, the competing phases and elements weren't searched for opposed orders of spins that no one atom holds, which could lower some of them.", "Another order may be lowest once the structure distorts, so the kind of order isn't decided.", "Each spin is spread over several atoms or lies between them. The spin density's absolute value adds up to 0.72 μB per formula unit, and the moments within atomic spheres, without their signs, to 0.11. The state that counts as parallel spins has a net moment of 0.54 μB per formula unit. DFT often gives a metal weak moments that the real one lacks, so this one's may not be real.", "It has no gap, as the valence and conduction bands overlap, by at least 0.49 eV.", "Its bands and formation energy have no values with spin–orbit coupling, since the run with it ended with other moments than the run without, which may or may not be the coupling's doing. Those runs have no gap, with the coupling or without it.", "The calculation leaves out spin–orbit coupling, which would change its few states at the Fermi level.", "In a separate calculation of its elastic constants, with parallel spins, a strained cell relaxed to 6 meV per atom below this state, so the crystal would distort."]}, "run_times": {"relaxation_and_ground_state": ["The learned potential PET-MAD, first guess at the structure, which DFT may not use (12 atoms): 12 s on 4 vCPUs (AMD EPYC).", "r²SCAN single point, 3 runs (12 atoms): from 15 s (80 k-points, light settings) to 38 s (24 k-points, spin-polarised) on 4 vCPUs (AMD EPYC), summing to 78 s.", "r²SCAN single point, 10 runs: from 12 s (12 atoms, 80 k-points, spin-polarised, light settings) to 86 s (24 atoms, 48 k-points, spin-polarised, light settings) on 16 vCPUs, summing to 6.0 min.", "r²SCAN relaxation, 4 runs (12 atoms): from 12 s (45 k-points, spin-polarised, 2 steps) to 36 s (105 k-points, spin-polarised, 5 steps) on 16 vCPUs (AMD EPYC), summing to 83 s.", "r²SCAN single point, 18 runs (spin-polarised): from 31 s (12 atoms, 48 k-points, light settings) to 12 min (24 atoms, 120 k-points) on 4 vCPUs (Intel Xeon), summing to 52 min.", "r²SCAN single point, 4 runs (24 atoms, spin-polarised): from 1.7 min to 4.9 min (both of those: 270 k-points) on 16 vCPUs (Intel Xeon), summing to 13 min.", "r²SCAN single point with band energies, 3 runs (24 atoms, 120 k-points, spin-polarised): from 89 s (bands at 20 k-points) to 3.7 min (bands at 112 k-points) on 16 vCPUs (Intel Xeon), summing to 6.8 min.", "r²SCAN single point with density of states (24 atoms, 24 k-points, 192-point k-mesh for the density of states, spin-polarised): 2.0 min on 16 vCPUs (Intel Xeon).", "r²SCAN+SOC single point with density of states (24 atoms, 24 k-points, 192-point k-mesh for the density of states): 35 min on 16 vCPUs (Intel Xeon).", "r²SCAN+SOC single point with band energies (24 atoms, 24 k-points, bands at 14 k-points): 18 min on 16 vCPUs (Intel Xeon).", "Together these used 25 vCPU-hours."]}}